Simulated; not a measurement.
{"formula": "Na2NpSnSe4", "space_group": "P2/m", "property": "band gap", "method": {"name": "HSE06, without phonons or spin–orbit coupling", "program": "dft", "known_error": "We have no test on such magnets, and in our tests on four magnetic dioxides of actinides HSE06 missed the measured gap by 0.3 eV on average."}, "notes": ["Whether the gap is direct is judged in the zone of the magnetic cell, which is twice as large as the crystal's primitive cell and folds its bands.", "Spin–orbit coupling, which is left out, splits a partly filled f shell, and may change this gap markedly.", "The remaining notes are on the crystal's structure and ground state.", "A partly filled 5f shell has several states in r²SCAN, and a calculation can end in one that is up to 0.1 eV per atom above the lowest, with another gap and another ranking of the magnetic orders.", "The ground state's moments on neptunium are the spins alone, without the orbital moments that spin–orbit coupling brings. The real moments on neptunium, and their order, may be quite different, or they may vanish.", "r²SCAN puts the filled 5f levels of neptunium too high and the empty ones too low, so the real gap may be much wider than r²SCAN's.", "r²SCAN+rVV10 can choose the wrong magnetic order, or give one to a crystal that really has none."], "values": {"band_gap_eV": 0.87, "gap_type": "indirect", "least_direct_gap_eV": 0.93, "band_gap_with_spin_orbit_eV": null}, "structure": {"cell": {"a": 7.14, "b": 4.188, "c": 7.402, "beta": 109.19}, "sites": [["Na", "1a", 0, 0, 0], ["Na", "1f", 0, 0.5, 0.5], ["Np", "1e", 0.5, 0.5, 0], ["Sn", "1g", 0.5, 0, 0.5], ["Se", "2m", 0.2674, 0, 0.7645], ["Se", "2n", 0.2672, 0.5, 0.2385]], "relaxed_in": "r²SCAN+rVV10", "starting_structure": "a calculated one from the Alexandria database"}, "ground_state": {"method": "r²SCAN+rVV10", "program": "dft", "energy_above_hull_meV_per_atom": 21, "band_gap_eV": 0.3, "band_gap_with_spin_orbit_eV": 0.28, "magnetic_order": "antiferromagnetic"}, "notes_on_the_results": {"notes": ["HSE06 with spin–orbit coupling isn't set up here for magnets. The change that the coupling makes in r²SCAN+rVV10 would leave a gap of 0.86 eV, but what it does to this partly filled shell there needn't hold in HSE06."]}, "run_times": {"this_property": ["HSE06 single point with band energies, 3 runs (16 atoms, 20 k-points, spin-polarised): from 14 min (bands at 7 k-points) to 19 min (bands at 9 k-points) on 16 vCPUs (Intel Xeon), summing to 50 min.", "PBEsol+U single point, 2 runs (16 atoms, 6 k-points, spin-polarised): 17 s to 3.8 min each on 4 vCPUs (Intel Xeon).", "PBEsol+U search for the lowest filling of the orbitals (16 atoms, 6 k-points, spin-polarised, light settings): 3.8 min on 4 vCPUs (Intel Xeon).", "Together these used 14 vCPU-hours."]}}